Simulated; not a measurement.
{"what": "The passage of one Ta atom through monolayer 1H-MoS₂ with two S vacancies, one in each face and as close as they can be, at 2% biaxial tension.", "series": ["Metals through monolayer 1H-MoS₂ with two S vacancies, one in each face and as close as they can be, at 2% biaxial tension (the metal changes)", "Ta through monolayer 1H-MoS₂ with two S vacancies, one in each face and as close as they can be, under biaxial tension (the strain changes)"], "method": "Plane-wave PAW DFT in our DFT code, with a smooth cutoff about 450 eV, Gaussian smearing of 0.01 eV, a dipole correction and a search for lower electronic states at each minimum and top. Structures, and every value that names no other method, are from r²SCAN+rVV10 on Γ alone, at its own lattice constant. The values of HSE06+rVV10, rev-vdW-DF2, RPBE are single points at those structures, and not their own minima or saddles. HSE06's rVV10 has our DFT code's own fitted damping. RPBE has no dispersion. Each value under energies includes the change that r²SCAN+rVV10 gave on a Γ-centred 3×3 k-mesh. The periodic cell is neutral, with one guest, and the sheet free-standing, with no substrate, metal film or field. Energies are static, with no zero-point or thermal terms, and with collinear spin and no spin–orbit coupling.", "search": "The learned potential PET-MAD-S 1.6 proposed the structures: it dropped the atom on up to ten spots of each face (or of one, where they're alike) and put it at 16 random places in the sheet, all within 2.5 Å of the defect's middle, and relaxed 9 ways through, of which 3 had their minima relaxed in DFT. The minima and tops given here were then relaxed in r²SCAN+rVV10, with every atom free and the cell fixed, the tops by a climbing elastic band. The atom was also dropped into the widest channel in r²SCAN+rVV10 itself. The path is the lowest over all those hops, which may be joined through copies by symmetry. Hops that looked far lower than the highest weren't climbed. No path was tried on which the atom stays behind in place of one of the sheet's, so a lower route may exist.", "lab_check": "The barriers are unchecked, as we found no measured one for a metal's passage through a known opening. Against related measurements, mostly on supported sheets or bulk crystals, r²SCAN+rVV10 missed two of our marks. Taking a top under the free atom's energy plus 0.3 eV as passable, it gave 4 of 5 reported outcomes (3 of them inferred with DFT's help), but not the only one that was blocked, Au at bilayer silica. For K on graphene it gave a binding 46% (0.46 eV) stronger, and a height just over 7% lower, than those on graphite, against marks of 25% and 7%. It met our marks on 6 bond lengths in graphene's holes (1.2% off on average; 4 are EXAFS fits of N-doped carbon powders) and on adatoms' sites and magnetism (5 of 6 right, but not Co's site).", "known_errors": "The search can miss a lower path or minimum. A second one, with other random starts and twice the effort, moved 5 of 58 random cases' barriers by over 0.1 eV: one down by 0.4 eV (53%), and four up by 8 to 14%. Another learned potential led DFT to a barrier over 0.1 eV lower in 2 of 27 (by 4 to 5%), and to such a deeper minimum in 1 of 28 (by 7% of its binding). Cells about twice as large moved 10 barriers by 0.05 eV on average (1.5% of their mean, but 45% of the smallest), and their binding energies by up to 7%, though the cases that depend most on the k-mesh weren't among them. In 4 cases VASP, on the same structures, differed by up to 0.02 eV in the barrier (at most 8%) and up to 0.13 eV in the binding energy (29% of that one).", "definitions": "A minimum counts if the guest has pulled none of the sheet's atoms from its place and lies within 3.3 Å of the defect's axis, or else only where no other was found. A landing is the lowest such one that an atom dropped from that side relaxed into, which can lie within the sheet, or at which the proposed paths stopped at over 2.1 Å from the middle on that side, if the way from there has the same top. A barrier is the path's top over that landing, so it leaves out the energy to get away again afterwards. The binding energy is the free atom's and the empty sheet's, less that of the deepest minimum that counts, which needn't lie on the path. A height is over the sheet's middle plane, as that lies about the atom. The solid metal is bcc Ta.", "empty_sheet": {"cell": "Mo27S52", "unstrained_lattice_constant_A": 3.172, "faces_are_alike": true, "widest_straight_channel_radius_to_the_nuclei_A": 1.77, "cell_moment_muB": {"r²SCAN+rVV10": 0.0, "HSE06+rVV10": 0.0, "rev-vdW-DF2": 0.0, "RPBE": 0.0}, "highest_filled_and_lowest_empty_level_from_the_upper_vacuum_eV": {"r²SCAN+rVV10": [-5.95, -5.02], "HSE06+rVV10": [-6.26, -4.85]}, "about": "This is the lowest form that was found from starts near the plain cut. One whose atoms have hopped to other sites could be lower.", "largest_move_as_the_opening_relaxed_A": 0.18}, "free_atom_moment_muB": {"r²SCAN+rVV10": 3.0, "HSE06+rVV10": 3.0, "rev-vdW-DF2": 3.0, "RPBE": 3.0}, "energies": {"barrier_from_above_eV": {"r²SCAN+rVV10": 2.6, "HSE06+rVV10": 2.35, "rev-vdW-DF2": 2.59, "RPBE": 2.75}, "binding_energy_eV": {"r²SCAN+rVV10": 6.93, "HSE06+rVV10": 7.34, "rev-vdW-DF2": 6.83, "RPBE": 5.85}, "top_over_the_free_atom_eV": {"r²SCAN+rVV10": -4.33, "HSE06+rVV10": -4.99, "rev-vdW-DF2": -4.24, "RPBE": -3.1}, "deepest_minimum_over_the_solid_metal_eV": {"r²SCAN+rVV10": 1.38}, "top_over_the_solid_metal_eV": {"r²SCAN+rVV10": 3.98}}, "agreement": {"barrier_from_above": "The 4 functionals span 0.40 eV (15% of r²SCAN+rVV10's value), and agree on the sign.", "binding_energy": "The 4 functionals span 1.49 eV (22% of r²SCAN+rVV10's value), and agree on the sign.", "top_over_the_free_atom": "The 4 functionals span 1.89 eV (44% of r²SCAN+rVV10's value), and agree on the sign."}, "rates": {"about": "log₁₀ of the passages a second of an atom at the upper landing, by Arrhenius's law with an assumed, and not calculated, attempt frequency of 10¹³ per second. It leaves out getting away on the far side, and the atom's leaving by easier ways.", "at_100_C": {"r²SCAN+rVV10": -22.1, "HSE06+rVV10": -18.7, "rev-vdW-DF2": -22.0, "RPBE": -24.1, "spread_in_decades": 5.4}, "at_400_C": {"r²SCAN+rVV10": -6.5, "HSE06+rVV10": -4.6, "rev-vdW-DF2": -6.4, "RPBE": -7.6, "spread_in_decades": 3.0}}, "landing_from_above": {"height_A": 1.63, "nearest_neighbours_A": {"Mo": [2.5, 2.5, 2.71], "S": [2.69, 2.69]}, "guest_hirshfeld_moment_muB": 0.01, "guest_bader_charge_e": 0.86, "largest_move_of_a_sheet_atom_A": 0.33, "cell_moment_muB": {"r²SCAN+rVV10": 1.0, "HSE06+rVV10": 1.0, "rev-vdW-DF2": 1.0, "RPBE": 1.0}, "highest_filled_and_lowest_empty_level_from_the_upper_vacuum_eV": {"r²SCAN+rVV10": [-5.27, -4.63], "HSE06+rVV10": [-5.69, -4.46]}}, "top_of_the_path": {"height_A": 0.55, "nearest_neighbours_A": {"Mo": [2.47, 2.61, 2.66, 3.16], "S": [2.57]}, "guest_hirshfeld_moment_muB": 0.29, "guest_bader_charge_e": 0.86, "sheet_bonds_made": ["Mo–S from 4.19 to 2.55 Å", "Mo–S from 4.19 to 2.60 Å"], "largest_move_of_a_sheet_atom_A": 1.64, "cell_moment_muB": {"r²SCAN+rVV10": 1.0, "HSE06+rVV10": 1.0, "rev-vdW-DF2": 1.0, "RPBE": 1.0}, "highest_filled_and_lowest_empty_level_from_the_upper_vacuum_eV": {"r²SCAN+rVV10": [-5.38, -4.95], "HSE06+rVV10": [-5.7, -4.82]}, "energy_of_bending_the_sheet_alone_eV": 3.67}, "path": {"about": "From above to below, in r²SCAN+rVV10, without the finer mesh. Energies count from the landing from above, and the images' include the smearing's entropy.", "steps": [{"minimum_eV": 0.0, "height_A": 1.63, "nearest_neighbours_A": {"Mo": [2.5, 2.5, 2.71], "S": [2.69, 2.69]}}, {"hop": "climbed", "top_eV": 2.56, "images_height_A": [1.63, 1.44, 1.19, 0.55, -0.15, -0.71, -1.23, -1.45, -1.63], "images_eV": [0.0, 0.64, 1.89, 2.56, 2.48, 2.47, 1.71, 0.58, 0.0], "images_cell_moment_muB": [1.0, 1.0, 1.0, 1.0, 1.0, 1.0, 1.0, 1.0, 1.0]}, {"minimum_eV": 0.0, "height_A": -1.63, "nearest_neighbours_A": {"Mo": [2.5, 2.5, 2.71], "S": [2.69, 2.69]}}], "crosses_this_far_from_the_axis_A": 1.0, "higher_paths_tops_eV": [2.68, 3.31]}, "structures": {"about": "Cartesian positions in Å, from r²SCAN+rVV10, of the guest and of 24 of the sheet's atoms about its way.", "cell": [[14.561, 8.407, 0.0], [-14.561, 8.407, 0.0], [0.0, 0.0, 17.0]], "empty": ["Mo 3.17 -1.83 0.00", "Mo 1.47 0.85 0.00", "S 3.11 0.02 1.53", "S 3.11 0.02 -1.53", "S -4.84 2.80 -1.54", "Mo 4.81 0.94 0.00", "Mo -1.47 0.85 0.00", "Mo -3.22 3.69 0.00", "S -1.57 2.69 1.53", "S -1.57 2.69 -1.53", "Mo 0.00 3.67 0.00", "S 1.57 2.69 1.53", "S 1.57 2.69 -1.53", "Mo 3.22 3.69 0.00", "Mo -1.59 -4.63 0.00", "Mo -3.17 -1.83 0.00", "S -1.54 -2.71 1.53", "S -1.54 -2.71 -1.53", "Mo 0.00 -1.69 0.00", "S 1.54 -2.71 1.53", "S 1.54 -2.71 -1.53", "Mo -4.81 0.94 0.00", "S -3.11 0.02 1.53", "S -3.11 0.02 -1.53"], "landing_from_above": ["Ta 0.00 0.50 1.59", "Mo 3.25 -1.86 -0.01", "Mo 1.76 0.92 -0.14", "S 3.24 0.01 1.49", "S 3.32 -0.09 -1.65", "S -4.86 2.81 -1.55", "Mo 4.89 0.92 -0.04", "Mo -1.76 0.92 -0.14", "Mo -3.23 3.71 0.00", "S -1.57 2.68 1.55", "S -1.61 2.82 -1.59", "Mo 0.00 3.69 -0.02", "S 1.57 2.68 1.55", "S 1.61 2.82 -1.59", "Mo 3.23 3.71 0.00", "Mo -1.61 -4.62 0.03", "Mo -3.25 -1.86 -0.01", "S -1.60 -2.70 1.58", "S -1.58 -2.71 -1.50", "Mo 0.00 -1.74 0.07", "S 1.60 -2.70 1.58", "S 1.58 -2.71 -1.50", "Mo -4.89 0.92 -0.04", "S -3.24 0.01 1.49", "S -3.32 -0.09 -1.65"], "top_of_the_path": ["Ta -0.54 0.69 0.57", "Mo 3.27 -1.85 0.00", "Mo 1.85 0.95 0.03", "S 3.34 -0.03 1.59", "S 3.31 -0.04 -1.58", "S -4.73 2.71 -1.47", "Mo 4.94 0.88 0.00", "Mo -2.95 1.54 0.02", "Mo -3.09 4.03 -0.01", "S -1.50 2.84 1.62", "S -1.42 2.66 -1.45", "Mo 0.15 3.73 0.04", "S 1.73 2.78 1.60", "S 1.71 2.79 -1.53", "Mo 3.30 3.73 0.02", "Mo -1.59 -4.61 -0.03", "Mo -3.27 -1.89 -0.01", "S -1.55 -2.70 1.51", "S -1.58 -2.70 -1.54", "Mo 0.08 -1.82 -0.04", "S 1.61 -2.72 1.54", "S 1.67 -2.73 -1.57", "Mo -5.25 0.64 0.01", "S -3.50 -0.13 1.62", "S -3.55 -0.10 -1.60"]}, "run_times": ["relaxation with r²SCAN+rVV10 in our DFT code (3 atoms): 6 s on 8 vCPUs (AMD EPYC).", "starting structures, relaxed by the learned potential PET-MAD-S 1.6 (79 atoms): 62 s on 4 vCPUs (AMD EPYC).", "r²SCAN+rVV10 relaxations in our DFT code, with searches for lower electronic states, 18 runs (79 to 80 atoms): 154 to 1,672 s each on 16 vCPUs (AMD EPYC, Intel Xeon).", "a search for resting places and paths, by the learned potential PET-MAD-S 1.6 (80 atoms): 1,344 s on 8 vCPUs (AMD EPYC).", "r²SCAN+rVV10 climbing elastic band in our DFT code, with a search for lower electronic states at its top, 3 runs (80 atoms): 1,499 to 3,199 s each on 16 vCPUs (AMD EPYC, Intel Xeon).", "single points in our DFT code, with searches for lower electronic states, by r²SCAN+rVV10, rev-vdW-DF2, RPBE, 4 runs (1 to 80 atoms): 84 to 938 s each on 16 vCPUs (AMD EPYC, Intel Xeon).", "HSE06+rVV10 single point in our DFT code, started from r²SCAN+rVV10's, with searches for lower electronic states, 2 runs (80 atoms): 43 to 55 s each on one H100.", "single points in our DFT code, with searches for lower electronic states, by r²SCAN+rVV10 (79 atoms): 301 s on 16 vCPUs (AMD EPYC).", "HSE06+rVV10 single point in our DFT code, started from r²SCAN+rVV10's, with searches for lower electronic states, 2 runs (1 to 79 atoms): 16 to 44 s each on one H200.", "r²SCAN+rVV10 relaxation of the solid metal in our DFT code (1 atoms): 20 s on 8 vCPUs (AMD EPYC)."]}